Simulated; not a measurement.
{"formula": "SrYbH2Cl2", "space_group": "P4mm", "property": "relaxed structure and formation energy", "method": {"name": "r²SCAN", "program": "our DFT code", "known_error": "On oxides and halides in our tests, it missed measured formation enthalpies by 0.07 eV per atom and volumes by 1% on average. Its competing phases and elements may have used any of our builds. Put on one zero, their energies agreed within 0.13 meV per atom in nine of ten, but about one magnetic run in fifty ended in another state."}, "notes": ["A learned potential took the relaxation's first steps, and DFT finished it. No distortion of lower symmetry was looked for, except any that an order of spins or orbitals brings, so the crystal may be unstable against one.", "The values with spin–orbit coupling rest on a further run, with no atom moved. All the others leave it out. In our tests on six compounds, our DFT code and VASP differed by 0.01 eV per atom on average in the coupling's effect on the formation energy.", "The hull is built from a list of measured and predicted phases of these elements, in the same method. Most of those were relaxed by a learned potential and then loosely by DFT, which in a few left the potential's cell as it was.", "The formation energy leaves out zero-point energy, which matters with so much hydrogen.", "A label such as Cl1 counts that element's sites, in the structure's order.", "The formation energy is relative to fcc Sr (ferromagnetic in r²SCAN, unlike the real metal; the moments lower that metal by about 8 meV per Sr atom), fcc Yb, H₂ molecules and Cl₂ molecules.", "Our list of phases has no other structure of this formula, so none was compared.", "r²SCAN binds trivalent Yb too weakly, by about 0.6 eV for each Yb atom beyond its usual error, and divalent YbCl₂ by 0.4, in our tests against measurement.", "Its two gaps alone don't show whether spin–orbit coupling has inverted the bands.", "With spin–orbit coupling a gap in r²SCAN is usually too narrow, unless the bands are inverted, so it needn't be nearer the real one than the gap without."], "caution": "Some of these results are doubtful; see the notes after them.", "values": {"formation_energy_eV_per_atom": -1.739, "energy_above_hull_meV_per_atom": 44, "cohesive_energy_eV_per_atom": 3.59, "band_gap_eV": 0.53, "gap_is_direct": false, "least_direct_gap_eV": 0.55, "density_g_per_cm3": 5.18, "volume_Å3_per_atom": 17.83, "magnetic_order": "none", "formation_energy_with_spin_orbit_eV_per_atom": -1.72, "band_gap_with_spin_orbit_eV": 0.13, "least_direct_gap_with_spin_orbit_eV": 0.15, "dimensions_of_bonding": 3, "is_polar": true, "nearest_neighbours_Å": {"Yb–H": 2.35, "Sr–H": 2.45, "Yb–Cl": 2.96, "Sr–Cl": 3.0}, "neighbours": {"Sr": "4 H at 2.45 Å and 5 Cl (4 at 3.00 and 1 at 3.15 Å) [1 more Cl at 3.75 Å]", "Yb": "4 H at 2.35 Å and 5 Cl (4 at 2.96 and 1 at 3.03 Å)", "H": "2 Yb at 2.35 Å and 2 Sr at 2.45 Å", "Cl1": "4 Yb at 2.96 Å and 1 Sr at 3.15 Å", "Cl2": "4 Sr at 3.00 Å and 1 Yb at 3.03 Å"}, "shortest_distances_of_other_pairs_Å": {"Sr–Yb": 3.91, "Sr–Sr": 3.94, "Yb–Yb": 3.94}, "lowest_mixture_of_other_formulas": [{"formula": "SrCl2", "space_group": "Fm-3m", "share_of_atoms": 0.5, "formation_energy_eV_per_atom": -2.853, "structure_is_from": "the Materials Project"}, {"formula": "YbH2", "space_group": "Fm-3m", "share_of_atoms": 0.5, "formation_energy_eV_per_atom": -0.712, "structure_is_from": "the Materials Project"}], "energy_above_that_mixture_meV_per_atom": 44}, "structure": {"cell": {"a": 3.939, "c": 6.896}, "sites": [["Sr", "1a", 0, 0, 0], ["Yb", "1b", 0.5, 0.5, 0.3983], ["H", "2c", 0.5, 0, 0.212], ["Cl", "1a", 0, 0, 0.5436], ["Cl", "1b", 0.5, 0.5, 0.8376]], "relaxed_in": "r²SCAN", "before_relaxation": {"source": "a calculated one from the Open Quantum Materials Database", "space_group": "P4mm", "cell": {"a": 3.938, "c": 6.814}, "sites": [["Sr", "1a", 0, 0, 0], ["Yb", "1b", 0.5, 0.5, 0.4002], ["H", "2c", 0.5, 0, 0.2081], ["Cl", "1a", 0, 0, 0.5356], ["Cl", "1b", 0.5, 0.5, 0.8331]]}}, "notes_on_the_results": {"notes": ["With a gap as narrow as this crystal's, r²SCAN can put the wrong valley lowest, as it does in Ge.", "Through its 4 H and 5 Cl, Sr shares faces with 4 Sr, edges with 8 Yb, and corners with 4 Sr. Through its 4 H and 5 Cl, Yb shares faces with 4 Yb, edges with 8 Sr, and corners with 4 Yb.", "No moments survive from a start with parallel spins.", "The band gap is indirect, from X to Z. The least direct gap lies at Z. r²SCAN puts ytterbium's filled 4f states too high, so the real gap may be much wider than r²SCAN's."]}, "run_times": {"relaxation_and_ground_state": ["The learned potential PET-MAD, first guess at the structure, which DFT may not use (6 atoms): 10 s on 4 vCPUs (Intel Xeon).", "Our DFT code, r²SCAN single point, 4 runs (6 atoms): from 8 s (100 k-points) to 14 s (512 k-points) on 4 vCPUs (Intel Xeon), summing to 42 s.", "Our DFT code, r²SCAN relaxation (6 atoms, 150 k-points, 6 steps): 15 s on 4 vCPUs (Intel Xeon).", "Our DFT code, r²SCAN single point with band energies, 3 runs (6 atoms, 192 k-points): from 7 s (bands at 6 k-points) to 13 s (bands at 123 k-points) on 4 vCPUs (Intel Xeon), summing to 29 s.", "Our DFT code, r²SCAN+SOC single point with band energies (6 atoms, 100 k-points, bands at 11 k-points): 16 s on 4 vCPUs (Intel Xeon).", "Our DFT code, r²SCAN+SOC single point with band energies (6 atoms, 100 k-points, with a search for the band edges over many further k-points): 8 s on 16 vCPUs (Intel Xeon).", "Together these used 9.6 vCPU-minutes."]}}